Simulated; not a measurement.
{"formula": "YbCO3", "space_group": "Pmmn", "property": "orbital make-up of the electronic states", "method": {"name": "r²SCAN, with Löwdin's projections of the states", "program": "our DFT code", "known_error": "In our tests on 61 crystals, our DFT code and VASP agreed within 0.05 eV on a centre and 1 point on a share nine times in ten, but another choice of orbitals often changes a share by 10 to 60% of itself, and typically moves a centre by 0.1 eV, or by 0.3 for an early metal's d and 0.7 for a metal's p."}, "notes": ["Our DFT code projects the states on free atoms' orbitals, made orthogonal by Löwdin's method, and our own script averages over energy, so counts and shares are approximate.", "A shell's centre is the mean energy of the middle 80% of its filled states, over all its element's atoms, and its marks are the means around their 10% and 90% points. Its count includes its share of the bonds, so a formally empty shell has one too.", "Energies are from the valence-band top, and states are counted down to −12 eV. A shell may have gaps between its marks, so its centre is a mean and needn't be a level. Weight in a distant band can pull a mark far out, and the centre too.", "The shares of the highest filled and the lowest empty state are means over any states that are degenerate with them. Those within 0.3 eV can differ, since a flatter band nearby can outweigh that state.", "The rest of the states lies in shells that aren't named, such as most elements' outer s, or in no orbital, as between the atoms. Most metals' empty p shells aren't projected on, so their neighbours' counts and shares take in part of that weight.", "The d shell of Yb is wide enough to take in part of the neighbours' states, so its weight in the filled states can be too high.", "These states are calculated without spin–orbit coupling, which would split Yb 4f.", "The remaining notes are on the crystal's structure and ground state.", "r²SCAN binds trivalent Yb too weakly, by about 0.6 eV for each Yb atom beyond its usual error, and divalent YbCl₂ by 0.4, in our tests against measurement.", "r²SCAN puts ytterbium's filled 4f states too high, so the real gap may be much wider than r²SCAN's.", "With spin–orbit coupling a gap in r²SCAN is usually too narrow, so it needn't be nearer the real one than the gap without."], "caution": "Some of these results are doubtful; see the notes after them.", "structure": {"origin_choice": 2, "cell": {"a": 4.848, "b": 5.014, "c": 4.32}, "sites": [["Yb", "2a", 0.25, 0.25, 0.1077], ["C", "2b", 0.25, 0.75, 0.4968], ["O", "2b", 0.25, 0.75, 0.1966], ["O", "4e", 0.25, 0.5263, 0.6408]], "relaxed_in": "r²SCAN", "starting_structure": "a calculated one from the Alexandria database"}, "values": {"filled_shells": {"Yb 5d": {"electrons_per_atom": 0.7, "centre_eV": -7.9, "lower_mark_eV": -11.2, "upper_mark_eV": -4.7}, "Yb 4f": {"electrons_per_atom": 13.9, "centre_eV": -0.16, "lower_mark_eV": -0.2, "upper_mark_eV": 0.0}, "C 2p": {"electrons_per_atom": 1.4, "centre_eV": -10.53, "lower_mark_eV": -11.3, "upper_mark_eV": -8.9}, "O 2p": {"electrons_per_atom": 4.3, "centre_eV": -7.29, "lower_mark_eV": -10.9, "upper_mark_eV": -5.1}}, "shares_within_0.3_eV_of_the_valence_band_top_percent": {"Yb 4f": 99}, "shares_within_0.3_eV_of_the_conduction_band_bottom_percent": {"C 2p": 40, "O 2p": 24, "Yb 5d": 23, "Yb 4f": 4, "the rest": 9}, "shares_of_the_highest_filled_state_percent": {"Yb 4f": 98, "O 2p": 2}, "shares_of_the_lowest_empty_state_percent": {"C 2p": 37, "O 2p": 20, "Yb 5d": 15, "Yb 4f": 7, "the rest": 21}}, "ground_state": {"method": "r²SCAN", "program": "our DFT code", "energy_above_hull_meV_per_atom": 211, "magnetic_order": "none"}, "notes_on_the_results": {"notes": ["What a shell has below the lowest energy that is counted, as in the 2s bands of N, O and F, is left out, so its count can be short. That limit may run through a band here, so the marks and centres of C 2p and O 2p may depend on it.", "The remaining notes are on the crystal's structure and ground state.", "Another structure of this formula, one built by analogy in space group C2, lies 121 meV per atom below the crystal."]}, "run_times": {"this_property": ["Our DFT code, r²SCAN single point with density of states (10 atoms, 252 k-points, 1,716-point k-mesh for the density of states): 21 s on 16 vCPUs (Intel Xeon)."]}}